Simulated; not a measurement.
{"formula": "C26H38CuN4O8", "space_group": "P1", "property": "magnetic ground state among collinear orders", "method": {"name": "r²SCAN+rVV10", "program": "dft", "known_error": "On insulators without a U in our tests, it told rightly whether a magnet has a net moment or is an antiferromagnet in 124 of 135, missed measured ordered moments by 0.4 μB on average, and gave an order to 9 of 22 that really have none. Its competing phases and elements may have used one too. Put on one zero, their energies agreed within 0.13 meV per atom in nine of ten, but about one magnetic run in fifty ended in another state."}, "notes": ["The moments are spins alone, and a site's is that within a sphere whose radius is about 0.4 of its atom's shortest bond.", "A label such as O3 counts that element's sites, in the structure's order.", "r²SCAN binds monovalent Cu in oxides too weakly against divalent Cu and the metal, by about 0.1 eV for each Cu atom in our test against measurement. So it makes Cu₂O unstable against CuO and Cu, though the real one is stable.", "Without a U, the gap in r²SCAN+rVV10 of a compound with moments on an open d shell can be several times too narrow."], "caution": "Some of these results are doubtful; see the notes after them.", "structure": {"cell": {"a": 6.471, "b": 10.142, "c": 10.527, "alpha": 90.88, "beta": 81.61, "gamma": 87.14}, "sites": [["N", "1a", 0.0035, 0.0043, 0.0068], ["N", "1a", 0.0312, 0.1847, 0.8994], ["N", "1a", 0.5195, 0.575, 0.3411], ["N", "1a", 0.5576, 0.6292, 0.5354], ["H", "1a", 0.0734, 0.1725, 0.5178], ["H", "1a", 0.0604, 0.8319, 0.0956], ["H", "1a", 0.0988, 0.0813, 0.6558], ["H", "1a", 0.1319, 0.356, 0.8159], ["H", "1a", 0.0896, 0.9941, 0.2832], ["H", "1a", 0.0701, 0.8677, 0.7324], ["H", "1a", 0.0802, 0.6944, 0.724], ["H", "1a", 0.0913, 0.4872, 0.1029], ["H", "1a", 0.0578, 0.3247, 0.1569], ["H", "1a", 0.1514, 0.7875, 0.5827], ["H", "1a", 0.2573, 0.2178, 0.6173], ["H", "1a", 0.1424, 0.466, 0.3346], ["H", "1a", 0.2588, 0.5767, 0.4917], ["H", "1a", 0.331, 0.9515, 0.9992], ["H", "1a", 0.2935, 0.3653, 0.0602], ["H", "1a", 0.3652, 0.1856, 0.8638], ["H", "1a", 0.2797, 0.2254, 0.3102], ["H", "1a", 0.3833, 0.7901, 0.8162], ["H", "1a", 0.4224, 0.9895, 0.6849], ["H", "1a", 0.433, 0.3236, 0.3954], ["H", "1a", 0.5046, 0.8922, 0.5449], ["H", "1a", 0.4878, 0.9057, 0.1813], ["H", "1a", 0.5189, 0.2807, 0.2314], ["H", "1a", 0.5457, 0.5058, 0.1551], ["H", "1a", 0.5065, 0.0069, 0.3164], ["H", "1a", 0.5648, 0.0705, 0.1621], ["H", "1a", 0.5955, 0.2865, 0.7462], ["H", "1a", 0.6632, 0.6548, 0.7078], ["H", "1a", 0.661, 0.8947, 0.6707], ["H", "1a", 0.6841, 0.2012, 0.6002], ["H", "1a", 0.7105, 0.1225, 0.745], ["H", "1a", 0.7285, 0.1169, 0.9713], ["H", "1a", 0.808, 0.8411, 0.2691], ["H", "1a", 0.8342, 0.5985, 0.2503], ["H", "1a", 0.8853, 0.6661, 0.5003], ["H", "1a", 0.9348, 0.369, 0.6487], ["H", "1a", 0.8557, 0.0456, 0.3842], ["H", "1a", 0.9274, 0.1276, 0.2391], ["Cu", "1a", 0.5684, 0.61, 0.9574], ["C", "1a", 0.1018, 0.1808, 0.6173], ["C", "1a", 0.1592, 0.7814, 0.6858], ["C", "1a", 0.2142, 0.0219, 0.9739], ["C", "1a", 0.231, 0.135, 0.9066], ["C", "1a", 0.1714, 0.4006, 0.1377], ["C", "1a", 0.2679, 0.4306, 0.2583], ["C", "1a", 0.3024, 0.667, 0.1903], ["C", "1a", 0.3851, 0.781, 0.7123], ["C", "1a", 0.4001, 0.5308, 0.7363], ["C", "1a", 0.382, 0.3082, 0.3021], ["C", "1a", 0.4201, 0.5931, 0.4604], ["C", "1a", 0.4196, 0.5416, 0.23], ["C", "1a", 0.5007, 0.8958, 0.6493], ["C", "1a", 0.5117, 0.6499, 0.6743], ["C", "1a", 0.5789, 0.9816, 0.2182], ["C", "1a", 0.7182, 0.2178, 0.6977], ["C", "1a", 0.7269, 0.6012, 0.3387], ["C", "1a", 0.7506, 0.6353, 0.4609], ["C", "1a", 0.7866, 0.8106, 0.0081], ["C", "1a", 0.8177, 0.396, 0.9058], ["C", "1a", 0.8061, 0.9334, 0.2171], ["C", "1a", 0.8954, 0.1034, 0.9604], ["C", "1a", 0.9338, 0.2725, 0.6939], ["C", "1a", 0.9223, 0.8931, 0.0821], ["C", "1a", 0.9279, 0.0311, 0.2842], ["C", "1a", 0.9868, 0.304, 0.8293], ["O", "1a", 0.1776, 0.7267, 0.2742], ["O", "1a", 0.3321, 0.4485, 0.6678], ["O", "1a", 0.3373, 0.6984, 0.0721], ["O", "1a", 0.3789, 0.5286, 0.8585], ["O", "1a", 0.7062, 0.8561, 0.9172], ["O", "1a", 0.7098, 0.3599, 0.0049], ["O", "1a", 0.7623, 0.6953, 0.0533], ["O", "1a", 0.801, 0.5087, 0.8547]], "relaxed_in": "r²SCAN+rVV10", "starting_structure": "a measured one from the Crystallography Open Database"}, "values": {"magnetic_order": "ferromagnetic", "kind_of_order_is_decided_in_this_method": false, "net_moment_μB_per_formula_unit": 1.0, "magnetisation_T": 0.017, "site_moments_μB": {"Cu": 0.66, "O3": 0.05, "O4": 0.05, "O7": 0.06, "O8": 0.06}}, "ground_state": {"method": "r²SCAN+rVV10", "program": "dft", "energy_above_hull_meV_per_atom": 153}, "notes_on_the_results": {"notes": ["The lowest orders that were compared lie within 1 meV per magnetic atom of each other, so in this method the crystal would order only below about 10 K, if at all, unless other pairs of spins couple more strongly.", "The crystal's relaxation moved far from the starting structure.", "The magnetic order is undecided, since the lowest states are too close to rank with confidence. One of them has opposed spins and no net moment, and the values are for another.", "This is the lowest state found from nine collinear starts. With the full k-points, and relaxed only where that promised a gain, the best other state, in which the share of Cu–Cu pairs that are opposed is none at 6.47 Å, all at 10.14 Å and all at 10.53 Å, lies within 0.1 meV per Cu of it."]}}